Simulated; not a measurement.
{"formula": "Sr2NiRh3", "space_group": "R-3m", "property": "electric field gradients and quadrupole couplings", "method": {"name": "r²SCAN", "program": "our DFT code", "known_error": "In our tests on 74 crystals, none a known magnet or with a U, 83 quadrupole couplings lay typically 10% from the measured ones, but small ones can be far off, and in four salts with nearly degenerate d orbitals Fe's Mössbauer splittings were mostly 1.6 to 3 times too large."}, "notes": ["The gradients are for atoms at rest. Vzz is the tensor's principal value of largest size. A coupling is the size of eQVzz/h, for the isotope's tabulated quadrupole moment Q (Stone, IAEA, INDC(NDS)-0833, 2021).", "The gradient at Ni is less sure than the known error says. In our repeats of gradients over 0.3 × 10²¹ V/m² that passed our other checks, our DFT code's and VASP's sizes differed by over a quarter at 17 of 48 sites of Ni and 12 of 44 of Ir, against 4% of all others."], "caution": "Some of these results are doubtful; see the notes after them.", "values": {"sites": {"Sr": {"Vzz_1e21_V_per_m2": -0.53, "asymmetry": 0.22, "isotope": "87Sr", "quadrupole_coupling_size_MHz": 3.89, "highest_NQR_line_MHz": 0.646}, "Ni": {"Vzz_1e21_V_per_m2": -1.56, "asymmetry": 0.11, "isotope": "61Ni", "quadrupole_coupling_size_MHz": 6.11, "highest_NQR_line_MHz": 3.06}, "Rh": {"Vzz_1e21_V_per_m2": -4.08, "asymmetry": 0.43}}}, "structure": {"cell": {"a": 5.444, "c": 12.891}, "sites": [["Sr", "6c", 0, 0, 0.375], ["Ni", "3a", 0, 0, 0], ["Rh", "9d", 0.5, 0, 0.5]], "relaxed_in": "r²SCAN", "starting_structure": "a calculated one from the Alexandria database"}, "ground_state": {"method": "r²SCAN", "program": "our DFT code", "energy_above_hull_meV_per_atom": 10, "magnetic_order": "ferrimagnetic"}, "notes_on_the_results": {"notes": ["Among the atoms of Ni, Vzz lies along 2 different directions.", "By Löwdin's projections, Ni's d orbitals hold 8.77 electrons, and dxy + dx²−y² − (dxz + dyz)/2 − dz² is −0.14, with z along the axis of Vzz. These counts move charge from anions to cations, so they compare only between sites with like neighbours, and to about 0.03 electron. A positive imbalance makes Vzz more positive, but uneven p orbitals, which aren't counted, often outweigh it.", "At Sr and Rh, a coarser mesh of k-points may change the gradient by up to a quarter, or by 0.04 × 10²¹ V/m² where it is small.", "The gradients are those of the magnetic state, whose order, uneven filling of the orbitals or slight distortion can give a site a gradient or an asymmetry that the structure's symmetry forbids. Where it makes a site's atoms differ, the largest is given. Vzz runs from −1.56 to −1.30 at Ni, from −0.53 to −0.51 at Sr and from −4.08 to −3.82 at Rh. An NQR line leaves out the hyperfine field of that order, which would split it.", "The remaining notes are on the crystal's structure and ground state.", "DFT often gives a metal weak moments that the real one lacks, so this one's may not be real."]}, "run_times": {"this_property": ["Our DFT code, r²SCAN single point with electric field gradients, 2 runs (12 atoms, spin-polarised): 85 s (420 k-points) and 2.2 min (840 k-points) on 16 vCPUs (AMD EPYC).", "Our DFT code, r²SCAN single point (12 atoms, 512 k-points, spin-polarised): 2.2 min on 16 vCPUs (AMD EPYC).", "Together these used 94 vCPU-minutes."]}}